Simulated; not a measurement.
{"formula": "Hf3RhC", "space_group": "Cmcm", "property": "optical response and colour of a metal", "method": {"name": "r²SCAN", "program": "dft", "known_error": "In our tests on 21 metals, its reflectance near 633 nm missed the measured one by 4 percentage points in the median, but by 19 to 28 in copper, TiN and AuAl₂, and in an earlier test by 38 in VN."}, "notes": ["The spectrum is that of independent particles, without local fields or spin–orbit coupling. The free electrons' damping isn't calculated, but taken as 0.1 eV. The transitions between bands are smeared by 0.1 eV, and their lifetimes, which would smooth peaks and dips, are left out.", "A reflectance is a flat surface's at normal incidence, and the colour is that of its mirror reflection in daylight. They and ε are means over polarisations. The film is free-standing and has that mean ε, and the sunlight is AM1.5G. The sphere is far smaller than the wavelength, and a value for a range is a mean over photon energy.", "The lowest plasmon is taken as the first energy at which ε₁ rises through zero with an ε₂ under 2, or under 5 if that zero is sharp. The strongest peak of energy loss can lie far higher. Over 8 eV ε₁ often grazes zero, so the plasmon can be many eV wide, and another zero could have counted. Its energy hasn't been tested against measurement."], "structure": {"cell": {"a": 3.263, "b": 11.611, "c": 8.81}, "sites": [["Hf", "4c", 0, 0.058, 0.25], ["Hf", "8f", 0, 0.3711, 0.0603], ["Rh", "4c", 0, 0.7461, 0.25], ["C", "4a", 0, 0, 0]], "relaxed_in": "r²SCAN", "starting_structure": "a calculated one from the Open Quantum Materials Database"}, "values": {"unscreened_plasma_energy_of_free_electrons_eV": 2.8, "least_unscreened_plasma_energy_over_polarisations_eV": 2.09, "polarisation_of_plasmon_and_onset": "along a", "lowest_plasmon_eV": 15.74, "interband_onset_eV": null, "reflectance_percent": {"450 nm": 47, "550 nm": 51, "633 nm": 54, "650 nm": 54}, "permittivity_at_633_nm": {"ε1": -1.2, "ε2": 19}, "interband_ε2": {"0.5 eV": 57, "0.75 eV": 41, "1 eV": 37, "1.25 eV": 31, "1.5 eV": 27, "2 eV": 18, "3 eV": 11, "5 eV": 9.4}, "plasmonic_quality_−ε1/ε2_at_633_nm": 0.06, "colour_CIELAB": {"L*": 77, "a*": 0, "b*": 4, "C*": 4}, "sunlight_absorbed_by_an_opaque_piece_percent": 44, "daylight_through_a_10_nm_film_percent": 27, "width_of_hyperbolic_range_eV": 0.0, "absorption_of_a_small_sphere_in_water_um2_per_um3": {"400 to 700 nm": 17, "700 to 1350 nm": 4.8}, "mean_interband_ε2_from_800_to_2500_nm": 37}, "ground_state": {"method": "r²SCAN", "program": "dft", "energy_above_hull_meV_per_atom": 34, "magnetic_order": "none"}, "notes_on_the_results": {"notes": ["The free electrons' plasma energy is 2.80 eV (3.6 along a, 2.1 along b and 2.5 along c). The plasmon is given for light polarised along a, where the crystal conducts best. That polarisation's ε₁ first rises through zero at 0.74 eV, but with an ε₂ of 50 that is too damped to count as a plasmon. The lowest zero that is sharp, or has little loss, is the plasmon at 15.74 eV.", "For light polarised along a, the ε₂ of the transitions between bands is already over 1 at 0.3 eV, the lowest energy that is looked at, so no onset is given. A clear window, in which it stays under 1 just above the plasmon, is looked for only where the plasmon lies under 5 eV.", "At 633 nm, by axis, ε is −4.4 + 21i along a, 1.8 + 18i along b and −0.98 + 17i along c. Depending on the polarisation, it reflects 59% along a, 50% along b and 52% along c, a contrast of 9 points.", "The absorption of a small sphere of it in water has no strong, clear peak between 0.5 and 5 eV, but rises to 46 μm² per μm³ by 5 eV. The sphere's plasmon needs ε₁ near −3.5 and a small ε₂.", "From 1.02 eV to 3.20 eV, ε₁ is negative for one polarisation and positive for another, and that is the widest of several such stretches. But to count as hyperbolic it has to be larger in size than ε₂ in both, and no such range is 0.05 eV wide. Within that stretch it comes nearest at 1.44 eV, where ε is −10 + 34i along a, 6.3 + 23i along b and 4.8 + 29i along c."]}, "run_times": {"this_property": ["r²SCAN single point with independent-particle optics (10 atoms, 432 k-points, 216-point k-mesh for the optics, 190 bands, k·p interpolation between the k-points): 3.4 min on 4 vCPUs (Intel Xeon)."]}}